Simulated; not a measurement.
{"formula": "Rh2Ir3", "space_group": "I4/mmm", "property": "Mössbauer parameters", "of": {"nucleus": "193Ir"}, "method": {"name": "r²SCAN", "program": "dft", "known_error": "These runs use's own PAW data, which differ from the ground state's."}, "notes": ["Spin–orbit coupling is left out, which can move the gradients at and beside Ir. In our tests it moved some heavy elements' by next to nothing, and Bi's in Bi₂Se₃ by over half."], "caution": "Some of these results are doubtful; see the notes after them.", "values": {"sites": {"Ir1": {"isomer_shift_mm_per_s": 0.46, "quadrupole_splitting_mm_per_s": 0.31, "Vzz_1e21_V_per_m2": 1.99, "asymmetry": 0, "Vzz_axis": "along c"}, "Ir2": {"isomer_shift_mm_per_s": 0.29, "quadrupole_splitting_mm_per_s": 0.09, "Vzz_1e21_V_per_m2": 0.59, "asymmetry": 0, "Vzz_axis": "along c"}}, "mean_isomer_shift_mm_per_s": 0.35}, "structure": {"cell": {"a": 2.704, "c": 19.151}, "sites": [["Rh", "4e", 0, 0, 0.4005], ["Ir", "2a", 0, 0, 0], ["Ir", "4e", 0, 0, 0.2007]], "relaxed_in": "r²SCAN", "starting_structure": "a calculated one from the Alexandria database"}, "ground_state": {"method": "r²SCAN", "program": "dft", "energy_above_hull_meV_per_atom": 11, "magnetic_order": "none"}, "notes_on_the_results": {"notes": ["The parameters are for atoms at rest. Velocities are for the γ ray of 73 keV. The splitting has the sign of eQVzz, for the ground level's tabulated quadrupole moment Q of +751 mb (Stone, IAEA, INDC(NDS)-0833, 2021). A site's number counts its element's sites in the structure's order.", "At Ir2, a coarser mesh of k-points changes the quadrupole splitting by 0.01 mm/s.", "By Löwdin's projections in the DFT code, Ir1's d orbitals hold 7.84 electrons, and dxy + dx²−y² − (dxz + dyz)/2 − dz² is −0.02, with z along the axis of Vzz; Ir2's d orbitals hold 7.84 electrons, and dxy + dx²−y² − (dxz + dyz)/2 − dz² is −0.01, with z along the axis of Vzz. These counts move charge from anions to cations, so they compare only between sites with like neighbours, and to about 0.03 electron. A positive imbalance makes Vzz more positive, but uneven p orbitals, which aren't counted, often outweigh it.", "The isomer shift is against Ir metal, from the density at the nucleus by a straight line that is fitted to the measured shifts of 7 sites. So few sites make the known error itself unsure, and five of them are complex ions, which we calculated in salts of our own choice."]}, "run_times": {"this_property": ["r²SCAN single point with electric field gradients (5 atoms, 5,400 k-points): 23 s on 4 vCPUs (Intel Xeon).", "r²SCAN single point with electric field gradients on a coarser k-mesh as a check (5 atoms, 3,125 k-points): 14 s on 4 vCPUs (Intel Xeon).", "r²SCAN single point (5 atoms, 1,323 k-points): 13 s on 4 vCPUs (AMD EPYC).", "Together these used 3.3 vCPU-minutes."]}}